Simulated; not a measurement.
{"formula": "La3RhIr2Sn3", "space_group": "P-62m", "property": "Mössbauer parameters", "of": {"nucleus": "193Ir"}, "method": {"name": "r²SCAN", "program": "dft", "known_error": "These runs use's own PAW data, which differ from the ground state's."}, "notes": ["Spin–orbit coupling is left out, which can move the gradients at and beside Ir and Sn. In our tests it moved some heavy elements' by next to nothing, and Bi's in Bi₂Se₃ by over half."], "values": {"sites": {"Ir": {"isomer_shift_mm_per_s": 1.09, "quadrupole_splitting_mm_per_s": 5.79, "Vzz_1e21_V_per_m2": 37.6, "asymmetry": 0, "Vzz_axis": "along c"}}}, "structure": {"cell": {"a": 7.514, "c": 4.242}, "sites": [["La", "3f", 0.4181, 0, 0], ["Rh", "1a", 0, 0, 0], ["Ir", "2d", "1/3", "2/3", 0.5], ["Sn", "3g", 0.7551, 0, 0.5]], "relaxed_in": "r²SCAN", "starting_structure": "a calculated one from the Open Quantum Materials Database"}, "ground_state": {"method": "r²SCAN", "program": "dft", "energy_above_hull_meV_per_atom": 1, "magnetic_order": "none"}, "notes_on_the_results": {"notes": ["The parameters are for atoms at rest. Velocities are for the γ ray of 73 keV. The splitting has the sign of eQVzz, for the ground level's tabulated quadrupole moment Q of +751 mb (Stone, IAEA, INDC(NDS)-0833, 2021).", "By Löwdin's projections in the DFT code, Ir's d orbitals hold 8.17 electrons, and dxy + dx²−y² − (dxz + dyz)/2 − dz² is −0.02, with z along the axis of Vzz. These counts move charge from anions to cations, so they compare only between sites with like neighbours, and to about 0.03 electron. A positive imbalance makes Vzz more positive, but uneven p orbitals, which aren't counted, often outweigh it.", "The isomer shift is against Ir metal, from the density at the nucleus by a straight line that is fitted to the measured shifts of 7 sites. So few sites make the known error itself unsure, and five of them are complex ions, which we calculated in salts of our own choice."]}, "run_times": {"this_property": ["r²SCAN single point with electric field gradients (9 atoms, 2,299 k-points): 4.4 min on 4 vCPUs (Intel Xeon).", "r²SCAN single point with electric field gradients on a coarser k-mesh as a check (9 atoms, 1,215 k-points): 2.5 min on 4 vCPUs (Intel Xeon).", "r²SCAN single point (9 atoms, 588 k-points): 43 s on 4 vCPUs (AMD EPYC).", "Together these used 31 vCPU-minutes."]}}